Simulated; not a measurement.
{"formula": "Mg2SnS4", "space_group": "Pnma", "property": "point defect", "of": {"defect": "S vacancy", "site": ["S", "8d", 0.1683, 0.5041, 0.2428]}, "method": {"name": "r²SCAN supercell at one k-point, searched from several starting structures in PBEsol, corrected for its size, and set against HSE06's band edges", "program": "VASP 6.6.1, with our DFT code for the band edges and the permittivity, and pydefect 0.10.1 for the correction", "known_error": "Seven anion vacancies' levels were 0.6 eV from measured ones on average; formation energies were 0.5 eV off for Schottky and Frenkel pairs, nearly all in halides, and a like calculation of neutral oxygen vacancies was 0.8 eV off."}, "notes": ["The remaining notes are on the crystal's structure and ground state.", "The gap in r²SCAN is typically 20 to 30% too narrow, by our tests."], "caution": "Some of these results are doubtful; see the notes after them.", "values": {"host_band_gap_eV": 3.24, "stable_charges": [2, 0], "further_charges_may_be_stable": true, "transition_levels": [{"charges": "+2/0", "above_valence_band_eV": 1.07, "below_conduction_band_eV": 2.17}], "formation_energy_with_fermi_level_at_valence_band_top_eV": {"+2": -0.9, "+1": 0.22, "0": 1.24}, "formation_energy_with_fermi_level_in_mid_gap_eV": 1.24, "growth_for_these_energies": {"favours_the_defect": "most", "chemical_potentials_from_elements_at_0_K_eV": {"S": -0.49}, "in_equilibrium_with": ["the phases into which the crystal would decompose, in its place", "solid SnS₂ from the Materials Project", "solid Sn₂S₃ from the Materials Project"]}, "opposite_growth": {"chemical_potentials_from_elements_at_0_K_eV": {"S": 0.0}, "in_equilibrium_with": ["the phases into which the crystal would decompose, in its place", "elemental S"], "adds_to_formation_energy_eV": 0.49}, "capture_of_a_carrier": {"charge_before": 2, "captures": "electron", "zero_phonon_line_eV": 2.13, "relaxation_energy_eV": 1.35, "mean_phonon_energy_meV": 20, "huang_rhys_factor": null, "classical_barrier_to_nonradiative_capture_eV": 0.11, "emission_peak_if_radiative_eV": 0.78, "emission_width_at_300_K_eV": 0.64}}, "structure": {"cell": {"a": 13.011, "b": 7.541, "c": 6.242}, "sites": [["Mg", "4a", 0, 0, 0], ["Mg", "4c", 0.2306, 0.25, 0.4987], ["Sn", "4c", 0.41, 0.25, 0.9247], ["S", "4c", 0.0752, 0.25, 0.7511], ["S", "4c", 0.4078, 0.25, 0.3036], ["S", "8d", 0.1683, 0.5041, 0.2428]], "relaxed_in": "r²SCAN", "starting_structure": "a calculated one from the Materials Project"}, "ground_state": {"method": "r²SCAN", "program": "our DFT code", "energy_above_hull_meV_per_atom": 10, "magnetic_order": "none"}, "notes_on_the_results": {"notes": ["Charges from +2 to 0 were calculated, in a supercell of 56 atoms whose images lie 9.8 Å apart. There, at one mean-value k-point, away from Γ, VASP relaxed ten defect structures with PBEsol, and then, with r²SCAN, the best at each charge that the defect held. A relaxation stops, often at its first step in the second functional, once it is predicted to gain under 4 meV more in the first or 8 meV in the second, and that gain is counted. One that runs out of steps may have up to 50 meV left. The size correction (after Kumagai and Oba) uses a static permittivity of 9.5 to 10.8 by axis. Of three sites it is on the one that is lowest at a charge of +2, by 0.41 and 0.93 eV in PBEsol. Its other charges were started only there, and on another site its levels may differ.", "Aligned by the mean electrostatic potential, HSE06's valence-band top lies 0.42 eV below r²SCAN's, and its conduction-band bottom 0.14 eV above r²SCAN's, whose gap is 2.69 eV with the supercell's settings. These values leave out spin–orbit coupling, which hardly changes the ground state's gap. Unless it is said below, a deep level stays put while those edges move, so its depth changes by that edge's shift.", "The level (+2/0) takes more than one electron at once, but there the charge +1 lies 0.04 eV higher, so near that a negative U isn't shown.", "At a charge of +2, one Sn atom nearby moves 1.3 Å away from the site, and then has 5 S at 2.35 to 2.80 Å. At a charge of 0, its nearest Sn (at first 2.40 Å away) moves about 0.55 Å inwards, and its 3 nearest Mg (at first 2.62 to 2.74 Å away) move about 0.3 Å outwards.", "These energies put the crystal 10 meV per atom above its competing phases of other formulas, which is within the functional's error, so it is taken as level with them, which narrows the chemical potentials' range or fixes them.", "At a charge of +2 the defect can capture an electron from the conduction-band bottom, which frees 2.13 eV. The atoms then move, by 16.8 amu^½ Å in mass-weighted distance, and give 1.35 eV to phonons, so the emission peaks at 0.78 eV. Of that relaxation, 0.12 eV is the correction for the cell's size, mostly for the ions' polarisation beyond it. The motion and its forces are only those within the cell. By the forces that set off that motion, the phonons' mean energy is 20 meV, and so the Huang–Rhys factor is 67. That makes the band 0.39 eV wide at half its height in the cold, and 0.64 eV at 300 K. The two states' parabolas cross 0.11 eV up, which is the classical barrier to capture without light. Any error in HSE06's gap passes into these energies. This capture is at the level (+2/+1), 1.11 eV above the valence-band top and 2.13 eV below the conduction-band bottom. That isn't among the levels above, since the state at a charge of +1 misses being stable by 0.04 eV where it comes nearest. In that state, with one unpaired electron and 76% of the atoms' spin on one Sn and two S, its nearest Sn (at first 2.40 Å away) moves about 0.15 Å inwards, and its 3 nearest Mg (at first 2.62 to 2.74 Å away) move about 0.3 Å outwards. Stiff modes rule the phonons' mean energy, and far softer ones the atoms' motion, so that Huang–Rhys factor can't be trusted. The electron is taken from its band's edge, though by this method it first traps itself in this crystal, by 0.33 eV, which would lower the zero-phonon line by as much. In our tests in GaN, this method's emission peaks were 0.15 to 0.9 eV too low.", "No run was made at a negative charge, since the search stops where PBEsol shows no level of the defect's own for more electrons, so such a state isn't ruled out.", "A separate search, for the crystal's doping limits, found this defect lower, with a formation energy at the valence-band top of 4.21 eV at a charge of −1 and 7.15 eV at −2, though perhaps on another site. So a stable charge or a level may be missing or wrong here.", "With the Fermi level less than 0.45 eV above the valence-band top its energy is below zero, so it would form until it had pushed the Fermi level back.", "Only the nearest neighbours are listed, so longer bonds may be left out. HSE06 often makes so wide a gap too narrow, by a few tenths of an eV or, in the widest, by over 2 eV, so levels may lie further from one edge or both than is given, and one just inside the true gap may be missed. The edges' error also passes into the formation energies of charged states, and of those with a shallow or localised carrier."]}, "run_times": {"this_property": ["Our DFT code, r²SCAN single point (28 atoms, 18 k-points): 11 s on 4 vCPUs (AMD EPYC).", "Our DFT code, HSE06 single point (28 atoms, 18 k-points): 98 s on 32 vCPUs (Intel Xeon).", "Our DFT code, r²SCAN single point with band energies (28 atoms, 32 k-points, bands at 4 k-points): 16 s on 4 vCPUs (AMD EPYC).", "Our DFT code, r²SCAN DFPT Γ-point phonons, permittivity and Born charges with their ground state (28 atoms, 24 k-points, further k-points of its own for the field's response): 2.8 min on 16 vCPUs (AMD EPYC).", "pydefect, finite-size charge corrections, 10 runs: 2 s each on 4 vCPUs, summing to 20 s.", "Its runs, timed or not, include those on the perfect crystal, and any on an element, but not those behind its hull of competing phases."]}}